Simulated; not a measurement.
{"property": "capture of carriers at a defect's level", "host": "4H-SiC", "formula": "SiC", "space_group": "P6_3mc", "defect": "an interstitial Au", "symbol": "Au_i", "level": "(+2/+1)", "series": ["Capture at the levels of Au_i in 4H-SiC", "Capture at the (+2/+1) level of Au_i in 4H-SiC, alone and with a neighbouring defect", "Capture at the (+2/+1) level of interstitials in 4H-SiC", "Capture at the (+2/+1) level of interstitial Au, in several hosts"], "method": "Every value is calculated by DFT, and not measured, in our plane-wave PAW DFT code. Each is under its method's name: the screened hybrid HSE06; DD-r²SCAN, which is r²SCAN with a share of 1/ε∞ = 0.151 of unscreened exact exchange; the middle-range hybrid HISS; or plain r²SCAN, whose gap is too narrow. The cell has 160 sites, on r²SCAN's lattice, with a shifted 2×2×2 k-mesh and smooth cutoffs centred on 390 eV (HSE06 and HISS) and 420 eV (DD-r²SCAN and r²SCAN). Each charge's start came from a search of many sites, shapes and spins in r²SCAN and HSE06. HSE06 relaxed those starts. To find two states that a downhill path joins, one charge's structure is then given the other charge and relaxed. Each method relaxed both states at those spins, and followed each along the line through the minima, with closed shells kept unpolarised. Lower electronic states were searched for at both minima's structures, and not at the other points. The points take a looser SCF tolerance than the default, which moved a test's energy by under 0.2 meV. Where the carrier leaves its orbital on the defect, the difference of the two curves is extended as a straight line. Levels have Kumagai and Oba's correction (Phys. Rev. B 89, 195205), and count from that method's own band edges. The ions beyond the cell are added, as a second vibration that a point charge displaces, to the relaxation energies, Huang–Rhys factors, light, barriers and cross-sections. Cross-sections follow Alkauskas, Yan and Van de Walle (Phys. Rev. B 90, 075202), on each method's anharmonic curves. All take HSE06's electron–phonon coupling with the bands within 26 meV of the edge, uncorrected for the cell's charge, and a point charge's Sommerfeld factor at HSE06's harmonic mean mass. That analysis is by our own code. There is no spin–orbit coupling, dispersion term, vibrational entropy or narrowing of the gap by vibrations.", "lab_check": {"result": "This kind missed most of the marks that were set before it was compared with measurements. Only its levels passed. The figures are HSE06's, mostly for Si, Ge and GaN, and no gate oxide or silicon nitride was checked.", "levels": "Passed in HSE06 and DD-r²SCAN, and missed in the other two. 55 of 57 were found, and missed by 0.13 eV on average (10% of the gap), and by up to 0.67. DD-r²SCAN's missed by 0.13, HISS's by 0.18 and r²SCAN's by 0.28. Differences within a host missed by 0.14 eV, which is 90% of their mean size, though those over 0.2 eV had the right sign in 93% of pairs. The only three in oxides (Ga₂O₃ and ZnO) were all about 0.4 eV too shallow (34 to 71% of their depth). HSE06's gaps of GaN and AlN are 8% too narrow, and the other hybrids' 5 to 16% too wide. Oxides' gaps may be further off.", "relaxation_energies": "Missed. 20 were too large by 0.17 eV on average (53% of the measured mean), as an offset and not a factor, and the other hybrids' were larger still. In GaN about 0.07 eV of that comes from how the measured ones are defined. Changes within a host were good to 28%, and those over 0.1 eV had the right sign in 96% of pairs. Ten phonon energies were 37% too low, largely as they leave out the ions beyond the cell.", "light": "Missed. All 16 energies were too low, by 0.45 eV on average (17%; DD-r²SCAN's missed by 12% and HISS's by 11%) and by up to 1.3 in ZnO, though changes over 0.2 eV within a host all had the right sign. Ten widths in GaN were within 11% on average, but their order was unreliable.", "cross_sections": "Missed badly. 30 of 44 got a value. The 16 that release under three times their relaxation energy were off by a median factor of 10, and by up to 10⁵. The other 14 were off by a median factor of about 6,000, and by up to 10¹⁰ or more, nearly all too low, as were all 7 at attractive centres.", "barriers": "Missed. The cross-sections' own had a value for only 11, which missed by 0.02 eV on average, or as much as their size. Of the 16 classical barriers on the curves, 8 were under 0.1 eV, and the rest were 0.12 to 2.3 eV. So a high barrier or a small cross-section here doesn't show that the real capture is slow."}, "known_error": "A random sample, of 69 levels of 25 defects, was repeated in HSE06 in a cell about twice as large, at one k-point. In gaps over 2 eV the levels moved by 0.3% of the gap on average, the relaxation energies by 1.5% of their mean and the barriers by 5% of theirs. In narrower gaps those were 1.3%, 7% and 27%, the last mostly in a few cases. Cross-sections typically moved under twofold, but at worst by over 10⁵ (in Ge). By the later, fuller set of those repeats, about one in nine distances between the minima, and one in seven Huang–Rhys factors, moved by 10% or more. Searching 26 crossings in all coordinates changed their barriers by about 20% of their mean, and lowered 5 by over 0.1 eV. In a small cell, VASP's HSE06 repeated 172 sums of the two relaxation energies to 0.3% of their mean in the wider gaps, and to 0.5% in the narrower. In one more it ended in another electronic state, and was 55% higher. A barrier that rests on an extended curve is rough. Searching 47 defects again, with three times the random moves, found a state that was over 0.1 eV lower at 5 of their 154 stable charges (3%), all in oxides.", "definitions": "Q is the mass-weighted distance along the straight line from the higher charge's minimum (x = 0) to the lower's (x = 1). A charge's relaxation energy is its energy at the other's structure above its own minimum. Its phonon energy is from the cell's curvature along Q about that minimum, and its Huang–Rhys factor counts the phonons in its relaxation. A barrier on the curves is the least classical energy at which the two states meet, with the carrier at its band's edge. Tunnelling or a crossing off the line can make a real activation energy far lower, and a repulsive centre's field adds to it. Marcus's is (released − λ)²/4λ, for the mean relaxation energy λ, where the two are within twofold. A capture is inverted if it releases more than the final charge's relaxation energy. Light's energies are vertical ones, between the level and that band's edge. They're given where they lie in the gap and both charges keep the carrier on the defect, and don't show that it glows. A width is at half height, for a Gaussian. It takes one vibration along the line for all those in the cell, and so is narrower than they would give wherever soft and stiff ones both take part. A cross-section is for direct capture by many phonons alone, into one final structure, and is the coefficient over √(3kT/m), with the density-of-states mass. It leaves out capture through excited or hydrogen-like states, other vibrations, Auger capture and light, so a real one can be far larger. The carrier is taken to be in its band, though many oxides trap holes by themselves. A host's atom between the sites, with an empty site beside it, has sometimes just swung aside by about 1 Å, with its bonds whole. A small v is a vacancy.", "notes_with_values_in_HSE06_unless_they_name_another_method": ["Some of these results are doubtful; see the notes after them."], "band_gap_eV": {"HSE06": 3.14, "DD-r²SCAN": 3.5, "HISS": 3.68, "r²SCAN": 2.61}, "level_above_valence_band_eV": {"HSE06": 0.48, "DD-r²SCAN": 0.64, "HISS": 0.73, "r²SCAN": 0.2}, "distance_between_the_minima_u½Å": {"HSE06": 1.33, "DD-r²SCAN": 1.39, "HISS": 1.37, "r²SCAN": 1.36}, "longest_move_of_an_atom_Å": {"HSE06": 0.1, "DD-r²SCAN": 0.1, "HISS": 0.09, "r²SCAN": 0.1}, "part_of_each_relaxation_energy_from_ions_beyond_the_cell_eV": 0.09, "states": [{"charge": 2, "net_spin_μB": 1, "structure_in_HSE06": "One Si lies between the sites, with 4 C at 1.84 to 1.90 Å, 1 Au at 2.31 Å and 5 Si at 2.40 to 2.49 Å. One Au lies on a 4-fold site of Si, with 4 C at 2.04 to 2.37 Å and 1 Si at 2.31 Å. Those two atoms are 2.31 Å apart.", "relaxation_energy_eV": {"HSE06": 0.31, "DD-r²SCAN": 0.32, "HISS": 0.34, "r²SCAN": 0.28}, "phonon_energy_meV": {"HSE06": 32, "DD-r²SCAN": 32, "HISS": 34, "r²SCAN": 30}, "Huang_Rhys_factor": {"HSE06": 7.5, "DD-r²SCAN": 8.0, "HISS": 8.3, "r²SCAN": 7.2}}, {"charge": 1, "net_spin_μB": 0, "structure_in_HSE06": "One Si lies between the sites, with 4 C at 1.83 to 1.94 Å, 1 Au at 2.27 Å and 5 Si at 2.40 to 2.55 Å. One Au lies 0.34 Å from a 4-fold site of Si, with 4 C at 2.05 to 2.43 Å and 1 Si at 2.27 Å. Those two atoms are 2.27 Å apart.", "relaxation_energy_eV": {"HSE06": 0.32, "DD-r²SCAN": 0.33, "HISS": 0.35, "r²SCAN": 0.29}, "phonon_energy_meV": {"HSE06": 33, "DD-r²SCAN": 32, "HISS": 34, "r²SCAN": 31}, "Huang_Rhys_factor": {"HSE06": 7.6, "DD-r²SCAN": 8.1, "HISS": 8.3, "r²SCAN": 7.5}}], "electron_capture": {"reaction": "Au_i(+2) + e⁻ → Au_i(+1)", "centre": "attractive", "energy_released_eV": {"HSE06": 2.66, "DD-r²SCAN": 2.86, "HISS": 2.95, "r²SCAN": 2.41}, "barrier_on_the_curves_eV": {"HSE06": "over 2.5", "DD-r²SCAN": "over 2.5", "HISS": "over 2.5", "r²SCAN": "over 2.5"}, "Marcus's_barrier_eV": {"HSE06": "over 2.5", "DD-r²SCAN": "over 2.5", "HISS": "over 2.5", "r²SCAN": "over 2.5"}, "emitted_light_eV": {"HSE06": 2.35, "DD-r²SCAN": 2.54, "HISS": 2.6, "r²SCAN": 2.11}, "its_width_at_0_K_eV": {"HSE06": 0.32, "DD-r²SCAN": 0.32, "HISS": 0.33, "r²SCAN": 0.31}, "absorbed_light_that_frees_the_carrier_eV": {"HSE06": 2.97, "DD-r²SCAN": 3.18, "HISS": 3.3}, "doubts_on_the_cross_section": "In HSE06 the capture releases over three times its relaxation energy, where one vibration gives far too little, and other routes usually take over. An attractive centre often captures much faster through its hydrogen-like states.", "direct_multiphonon_cross_section_at_300_K_cm²": {"HSE06": "under 1e-24", "DD-r²SCAN": "under 1e-24", "HISS": "under 1e-24", "r²SCAN": "under 1e-24"}, "in_HSE06": {"coupling_eV_per_u½Å": 0.025, "coupling_taken_at": "Au_i(+1)", "Sommerfeld_factor_at_300_K": 19.0}}, "hole_capture": {"reaction": "Au_i(+1) + h⁺ → Au_i(+2)", "centre": "repulsive", "energy_released_eV": {"HSE06": 0.48, "DD-r²SCAN": 0.64, "HISS": 0.73, "r²SCAN": 0.2}, "barrier_rests_on_an_extended_curve_in": "HSE06 and DD-r²SCAN", "barrier_on_the_curves_eV": {"HSE06": 0.02, "DD-r²SCAN": 0.08, "r²SCAN": 0.01}, "Marcus's_barrier_eV": {"HSE06": 0.02, "DD-r²SCAN": 0.08, "HISS": 0.1, "r²SCAN": 0.01}, "emitted_light_eV": {"HSE06": 0.17, "DD-r²SCAN": 0.32, "HISS": 0.38}, "absorbed_light_that_frees_the_carrier_eV": {"HSE06": 0.79, "DD-r²SCAN": 0.97, "HISS": 1.08, "r²SCAN": 0.49}, "doubts_on_the_cross_section": "With the coupling at Au_i(+1) instead, HSE06 gives 1.1e-18 cm².", "direct_multiphonon_cross_section_at_300_K_cm²": {"HSE06": 1.3e-17, "DD-r²SCAN": 4.4e-18, "HISS": 2.5e-18, "r²SCAN": 1.6e-17}, "its_range_among_the_hybrids_in_decades": 0.7, "in_HSE06": {"coupling_eV_per_u½Å": 0.028, "coupling_taken_at": "Au_i(+2)", "Sommerfeld_factor_at_300_K": 0.0028, "coefficient_at_300_K_cm³_per_s": 1.2e-10, "cross_section_cm²": {"150 K": 1.9e-18, "450 K": 3e-17}, "its_activation_energy_near_300_K_eV": 0.06}}, "agreement_between_methods": {"the_level_lies": {"in the gap's lower half": "HSE06, DD-r²SCAN, HISS and r²SCAN"}, "the_lower_barrier_on_the_curves_is": {"the hole's": "HSE06, DD-r²SCAN, HISS and r²SCAN"}, "the_electron's_capture_is": {"inverted": "HSE06, DD-r²SCAN, HISS and r²SCAN"}, "the_hole's_capture_is": {"inverted": "HSE06, DD-r²SCAN and HISS", "not inverted": "r²SCAN"}, "range_of_λ_among_the_hybrids_as_percent_of_its_mean": 11}, "atoms_in_HSE06": {"orbital_that_takes_the_carrier": "By Löwdin's projections at x = 0.5 and one k-point, which can make like atoms differ, it has 34% on C6 (mostly p), 15% on Au1 (mostly d) and 11% on C5 (mostly p), and 6% on the half of the atoms that is furthest from the defect.", "bonds_and_near_distances_that_change_most_Å_from_+2_to_+1": ["C2–Au1 2.345 → 2.415", "Si6–Si1 2.485 → 2.547", "C1–Au1 2.368 → 2.426", "C3–Si1 1.887 → 1.939", "Si7–C6 1.839 → 1.795", "C6–Au1 2.093 → 2.052"], "columns": "atom | place at x = 0, in Å from the defect's middle | move to x = 1, in Å | moments at x = 0 and 1, in μB | Bader charges likewise", "nearest_atoms": ["Au1 | 0.01 0.92 0.70 | -0.01 0.07 -0.01 | 0.20 0.00 | -0.06 -0.20", "Si1 | -0.01 -0.92 -0.70 | 0.00 0.06 0.07 | 0.02 0.00 | 2.92 2.87", "C1 | -1.72 -0.36 -0.30 | -0.03 -0.02 0.01 | 0.02 0.00 | -2.77 -2.80", "C2 | 1.70 -0.35 -0.31 | 0.03 -0.02 0.01 | 0.02 0.00 | -2.76 -2.80", "C3 | -0.01 -1.06 -2.58 | 0.00 0.01 0.02 | 0.00 0.00 | -2.96 -2.94", "C4 | -0.01 -2.74 -0.17 | 0.00 0.01 0.01 | 0.00 0.00 | -2.94 -2.93", "C5 | -0.01 0.74 2.73 | 0.00 -0.06 -0.01 | 0.09 0.00 | -2.40 -2.50", "C6 | 0.00 2.78 -0.25 | 0.00 0.01 -0.03 | 0.25 0.00 | -2.27 -2.51", "Si2 | -1.73 -0.14 -2.18 | 0.01 0.00 0.02 | 0.00 0.00 | 2.88 2.88", "Si3 | 1.72 -0.14 -2.18 | -0.01 0.00 0.02 | 0.00 0.00 | 2.88 2.88", "Si4 | 1.71 -2.03 0.56 | 0.01 0.00 0.00 | 0.01 0.00 | 2.86 2.87", "Si5 | -1.73 -2.04 0.56 | -0.01 -0.01 -0.01 | 0.01 0.00 | 2.86 2.87", "Si6 | -0.01 -2.95 -2.13 | 0.00 0.02 0.02 | 0.00 0.00 | 2.85 2.86", "Si7 | 0.00 2.51 -2.06 | 0.00 0.02 0.01 | 0.03 0.00 | 2.88 2.90"]}, "curves_in_HSE06": {"columns": "x | Q in u½Å | the cell's energy in eV above its own minimum, of Au_i(+2) | of Au_i(+1). Brackets mark a point that the curve leaves out, as one charge's electrons are changing their state there or before it, and a dash one that wasn't obtained.", "points": ["-3.35 | -4.47 | 2.604 | 4.184", "-2.47 | -3.30 | 1.404 | 2.672", "-1.63 | -2.17 | 0.604 | 1.539", "-0.79 | -1.06 | 0.142 | 0.721", "0.00 | 0.00 | 0.000 | 0.226", "0.25 | 0.33 | 0.014 | 0.128", "0.50 | 0.67 | 0.055 | 0.057", "0.75 | 1.00 | 0.124 | 0.014", "1.00 | 1.33 | 0.219 | 0.000", "1.78 | 2.38 | (0.656) | 0.142", "2.60 | 3.47 | – | 0.606", "3.42 | 4.56 | – | 1.406", "4.27 | 5.69 | – | 2.607"]}, "host_crystal": {"primitive_cell_Å": ["3.0779 0.0000 0.0000", "-1.5390 2.6655 0.0000", "0.0000 0.0000 10.0772"], "supercell_matrix": [[0, 4, 0], [2, -1, -1], [-5, -2, 0]], "nearest_image_Å": 12.3, "means_over_directions_in_r²SCAN": {"optical_permittivity": 6.64, "static_permittivity": 10.0, "mean_longitudinal_optical_phonon_meV": 121}, "masses_of_one_band_and_valley_in_HSE06": {"electron": {"density_of_states": 0.35, "harmonic_mean": 0.34}, "hole": {"density_of_states": 1.6, "harmonic_mean": 0.68}}}, "notes_on_the_results": {"notes_with_values_in_HSE06_unless_they_name_another_method": ["In Au_i(+2) the added Au has taken a site of Si, and the atom between the sites is the Si that it ousted.", "This Au_i(+1) lies 0.06 eV above the lowest that was found at that charge. The level between the two charges' lowest states is at 0.42 eV from the valence band's edge.", "In Au_i(+1) the added Au has taken a site of Si, and the atom between the sites is the Si that it ousted."]}, "run_times": ["HSE06 relaxation and search for lower electronic states in our DFT code, 3 runs (161 atoms): 21 to 26 s each on one H100.", "HSE06 in our DFT code: both charges' relaxations, the points of both curves, and the searches for lower electronic states (161 atoms): 216 s on one H100.", "HSE06 relaxation of the perfect supercell, and band edges in the primitive cell, in our DFT code (160 atoms): 12 s on one H200.", "HSE06 electron–phonon couplings with the band edges in our DFT code (161 atoms): 99 s on one H100.", "DD-r²SCAN in our DFT code: both charges' relaxations, the points of both curves, and the searches for lower electronic states (161 atoms): 220 s on one H100.", "DD-r²SCAN relaxation of the perfect supercell, and band edges in the primitive cell, in our DFT code (160 atoms): 17 s on one H200.", "HISS in our DFT code: both charges' relaxations, the points of both curves, and the searches for lower electronic states (161 atoms): 211 s on one H100.", "HISS relaxation of the perfect supercell, and band edges in the primitive cell, in our DFT code (160 atoms): 33 s on one H200.", "r²SCAN in our DFT code: both charges' relaxations, the points of both curves, and the searches for lower electronic states (161 atoms): 1,105 s on 32 vCPUs (AMD EPYC 9755).", "r²SCAN relaxation of the perfect supercell, and band edges in the primitive cell, in our DFT code (160 atoms): 19 s on 32 vCPUs (AMD EPYC)."]}